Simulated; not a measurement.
{"formula": "CsK5O2I2", "space_group": "Cmmm", "property": "relaxed structure and formation energy", "method": {"name": "r²SCAN+rVV10", "program": "dft"}, "notes": ["A learned potential took the relaxation's first steps, and DFT finished it. No distortion of lower symmetry was looked for, except any that an order of spins or orbitals brings, so the crystal may be unstable against one.", "The values with spin–orbit coupling rest on a further run, with no atom moved. All the others leave it out.", "The hull is built from a list of measured and predicted phases of these elements, in the same method. Most of those were relaxed by a learned potential and then loosely by DFT, which in a few left the potential's cell as it was.", "A label such as K1 counts that element's sites, in the structure's order.", "The formation energy is relative to bcc Cs, bcc K, O₂ molecules and solid I₂.", "Our list of phases has no other structure of this formula, so none was compared.", "The gap in r²SCAN+rVV10 is typically 20 to 30% too narrow, by our tests."], "values": {"formation_energy_eV_per_atom": -1.426, "energy_above_hull_meV_per_atom": 25, "cohesive_energy_eV_per_atom": 2.83, "band_gap_eV": 1.25, "gap_is_direct": true, "least_direct_gap_eV": 1.25, "density_g_per_cm3": 3.32, "volume_Å3_per_atom": 30.76, "magnetic_order": "none", "formation_energy_with_spin_orbit_eV_per_atom": -1.421, "band_gap_with_spin_orbit_eV": 1.25, "least_direct_gap_with_spin_orbit_eV": 1.25, "dimensions_of_bonding": 3, "is_polar": false, "nearest_neighbours_Å": {"K–O": 2.63, "Cs–O": 2.86, "K–I": 3.66}, "neighbours": {"Cs": "2 O at 2.86 Å (180° apart), 8 K (4 at 3.82 and 4 at 3.88 Å) and 4 I at 3.82 Å [CsO₂I₄ octahedron]", "K1": "2 O at 2.63 Å (180° apart) and 4 I at 3.66 Å [KO₂I₄ octahedron]", "K2": "2 O at 2.65 Å (180° apart), 6 K (4 at 3.74 and 2 at 3.82 Å), 4 I at 3.81 Å and 2 Cs at 3.82 Å [KO₂I₄ octahedron, angles 87 to 93°]", "K3": "2 O at 2.64 Å (179° apart), 4 I (2 at 3.67 and 2 at 3.96 Å), 6 K at 3.74 Å and 2 Cs at 3.88 Å [KO₂I₄ octahedron]", "O": "5 K (1 at 2.63, 2 at 2.64 and 2 at 2.65 Å) and 1 Cs at 2.86 Å", "I": "10 K at 3.66 to 3.96 Å and 2 Cs at 3.82 Å"}, "lowest_mixture_of_other_formulas": [{"formula": "K3OI", "space_group": "Pm-3m", "share_of_atoms": 0.833, "formation_energy_eV_per_atom": -1.441, "structure_is_from": "the Materials Project"}, {"formula": "Cs3OI", "space_group": "P6_3/mmc", "share_of_atoms": 0.167, "formation_energy_eV_per_atom": -1.504, "structure_is_from": "the Materials Project"}], "energy_above_that_mixture_meV_per_atom": 25}, "structure": {"cell": {"a": 10.596, "b": 10.985, "c": 5.285}, "sites": [["Cs", "2a", 0, 0, 0], ["K", "2b", 0.5, 0, 0], ["K", "4e", 0.25, 0.25, 0], ["K", "4j", 0, 0.2586, 0.5], ["O", "4i", 0, 0.2607, 0], ["I", "4h", 0.2604, 0, 0.5]], "relaxed_in": "r²SCAN+rVV10", "before_relaxation": {"source": "a calculated one, made by putting other elements into a structure from the Materials Project or the Crystallography Open Database and relaxing it with the learned potential PET-OMat", "space_group": "Cmmm", "cell": {"a": 10.805, "b": 11.346, "c": 5.421}, "sites": [["Cs", "2a", 0, 0, 0], ["K", "2b", 0.5, 0, 0], ["K", "4e", 0.25, 0.25, 0], ["K", "4j", 0, 0.2628, 0.5], ["O", "4i", 0, 0.2604, 0], ["I", "4h", 0.2568, 0, 0.5]]}}, "notes_on_the_results": {"notes": ["No moments survive from a start with parallel spins.", "The band gap is direct, at Γ."], "on_the_method": {"known_error": "On compounds with a large volume per atom in our tests, it missed measured formation enthalpies by 0.06 eV per atom and volumes by 1.7% on average. Its competing phases and elements may have used any of our builds. Put on one zero, their energies agreed within 0.13 meV per atom in nine of ten, but about one magnetic run in fifty ended in another state."}}, "run_times": {"relaxation_and_ground_state": ["r²SCAN+rVV10 single point, 3 runs (10 atoms): from 10 s (24 k-points) to 26 s (128 k-points) on 4 vCPUs (Intel Xeon), summing to 60 s.", "r²SCAN+rVV10 relaxation (10 atoms, 32 k-points, 5 steps): 19 s on 4 vCPUs (Intel Xeon).", "r²SCAN+rVV10 single point with band energies (10 atoms, 45 k-points, bands at 53 k-points): 8 s on 16 vCPUs (Intel Xeon).", "r²SCAN+rVV10 single point with band energies (10 atoms, 45 k-points, bands at 4 k-points): 14 s on 4 vCPUs (Intel Xeon).", "r²SCAN+rVV10+SOC single point with band energies (10 atoms, 24 k-points, bands at 10 k-points): 11 s on 16 vCPUs (AMD EPYC).", "Together these used 11 vCPU-minutes."]}}